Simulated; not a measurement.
{"formula": "ZrFeB4", "space_group": "Cmmm", "property": "electric field gradients and quadrupole couplings", "method": {"name": "r²SCAN", "program": "dft", "known_error": "In our tests on 74 crystals, none a known magnet or with a U, 83 quadrupole couplings lay typically 10% from the measured ones, but small ones can be far off, and in four salts with nearly degenerate d orbitals Fe's Mössbauer splittings were mostly 1.6 to 3 times too large."}, "notes": ["The gradients are for atoms at rest. Vzz is the tensor's principal value of largest size. A coupling is the size of eQVzz/h, for the isotope's tabulated quadrupole moment Q (Stone, IAEA, INDC(NDS)-0833, 2021). A site's number counts its element's sites in the structure's order.", "The remaining notes are on the crystal's structure and ground state.", "r²SCAN can give a metal moments that are too large, or that the real one lacks, and can choose the wrong order."], "caution": "Some of these results are doubtful; see the notes after them.", "values": {"sites": {"Zr": {"Vzz_1e21_V_per_m2": -1.25, "asymmetry": 0.61, "isotope": "91Zr", "quadrupole_coupling_size_MHz": 5.33, "highest_NQR_line_MHz": 1.5}, "Fe": {"Vzz_1e21_V_per_m2": -0.58, "asymmetry": 0.8}, "B1": {"Vzz_1e21_V_per_m2": -0.52, "asymmetry": 0.28, "Vzz_axis": "along a (towards a neighbouring B)", "isotope": "11B", "quadrupole_coupling_size_MHz": 0.508, "highest_NQR_line_MHz": 0.257}, "B2": {"Vzz_1e21_V_per_m2": 0.87, "asymmetry": 0.37, "Vzz_axis": "along c", "isotope": "11B", "quadrupole_coupling_size_MHz": 0.849, "highest_NQR_line_MHz": 0.435}, "B3": {"Vzz_1e21_V_per_m2": -0.83, "asymmetry": 0.62, "isotope": "11B", "quadrupole_coupling_size_MHz": 0.817, "highest_NQR_line_MHz": 0.434}}}, "structure": {"cell": {"a": 7.098, "b": 9.079, "c": 3.28}, "sites": [["Zr", "4i", 0, 0.1979, 0], ["Fe", "4g", 0.3228, 0, 0], ["B", "4h", 0.1225, 0, 0.5], ["B", "4j", 0, 0.4068, 0.5], ["B", "8q", 0.2236, 0.3421, 0.5]], "relaxed_in": "r²SCAN", "starting_structure": "a calculated one, made by putting other elements into a structure from the Materials Project or the Crystallography Open Database and relaxing it with the learned potential PET-OMat"}, "ground_state": {"method": "r²SCAN", "program": "dft", "energy_above_hull_meV_per_atom": 0, "magnetic_order": "antiferromagnetic"}, "notes_on_the_results": {"notes": ["By Löwdin's projections, B1's p orbital along the axis of Vzz holds 0.88 electrons, and the two across it 0.88 each on average; B2's p orbital along the axis of Vzz holds 0.90 electrons, and the two across it 0.89 each on average; B3's p orbital along the axis of Vzz holds 0.91 electrons, and the two across it 0.87 each on average. These counts move charge from anions to cations, so they compare only between sites with like neighbours, and to about 0.03 electron. In our tests an imbalance of under 0.2 electron followed the gradient poorly.", "At Zr and Fe, a coarser mesh of k-points may change the gradient by up to a quarter, or by 0.04 × 10²¹ V/m² where it is small.", "The gradients are those of the magnetic state, whose order, uneven filling of the orbitals or slight distortion can give a site a gradient or an asymmetry that the structure's symmetry forbids. Where it makes a site's atoms differ, the largest is given. Vzz runs from −0.83 to −0.79 at B3. An NQR line leaves out the hyperfine field of that order, which would split it."]}, "run_times": {"this_property": ["r²SCAN single point with electric field gradients, 2 runs (24 atoms, spin-polarised): 39 s (448 k-points) and 70 s (960 k-points) on 16 vCPUs (AMD EPYC).", "r²SCAN single point (24 atoms, 448 k-points, spin-polarised): 51 s on 16 vCPUs (AMD EPYC).", "Together these used 43 vCPU-minutes."]}}